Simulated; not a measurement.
{"series": "GaN with n Mg on cation sites and n Ge on cation sites, in a cell of 48 formula units, stress-free", "what_changes": "the number n", "about": "These values are gathered from the members' own records, and the series may have further members that aren't given here. A pair of members is compared in the methods that have both. The methods disagree on it if two put it in opposite orders, each by more than any stated margin, and it's otherwise too close to tell if one is within that margin. Signs are counted likewise. A percentage is null where the mean size is within the margin. Agreement between methods doesn't show that they're right.", "quantities": [{"quantity": "the rock salt phase's energy over the wurtzite phase's, in meV per formula unit", "methods_and_checks": ["DFT, from structures that the learned potential PET-MAD proposed. Each semilocal functional has its own relaxations, and any other method is a single point on those of r²SCAN+rVV10. Rock salt's cations are always quasi-random. The nearest checks against measurements follow, for r²SCAN+rVV10. The dopant's share past which rock salt is lower than wurtzite, against where it first appears in films: 33% off on 4 values (mark 25%). This missed our marks. It's 49% against 35 to 40% in AlScN, 37% against 58% in ZnMgO, and 19% against 30% in AlCrN."], "members": [{"member": "n = 0 (Ga48N48)", "r²SCAN+rVV10": 891.3, "r²SCAN": 947.1, "PBEsol": 860.5, "LDA": 880.6, "HSE06": 955.1, "RPA@r²SCAN": 882.7}, {"member": "n = 2 (Ga44Mg2Ge2N48)", "r²SCAN+rVV10": 835.0, "r²SCAN": 890.0, "PBEsol": 800.7, "LDA": 817.6, "HSE06": 898.9}, {"member": "n = 4 (Ga40Mg4Ge4N48)", "r²SCAN+rVV10": 756.9, "r²SCAN": 811.4, "PBEsol": 720.7, "LDA": 733.8, "HSE06": 820.4}, {"member": "n = 6 (Ga36Mg6Ge6N48)", "r²SCAN+rVV10": 701.6, "r²SCAN": 755.4, "PBEsol": 662.7, "LDA": 672.2, "HSE06": 764.7}, {"member": "n = 8 (Ga32Mg8Ge8N48)", "r²SCAN+rVV10": 656.7, "r²SCAN": 709.9, "PBEsol": 615.4, "LDA": 622.1, "HSE06": 719.6}, {"member": "n = 12 (Ga24Mg12Ge12N48)", "r²SCAN+rVV10": 556.0, "r²SCAN": 607.6, "PBEsol": 510.8, "LDA": 511.4, "HSE06": 616.8}], "agreement": {"margin": 2.0, "all methods": {"on_each_member's_sign": {"agree": 6, "disagree": 0}, "on_each_pair's_order": {"agree": 15, "disagree": 0}}, "r²SCAN against r²SCAN+rVV10": {"on_each_member's_sign": {"agree": 6, "disagree": 0}, "on_each_pair's_order": {"agree": 15, "disagree": 0}, "mean_difference": 54.0, "mean_absolute_difference_as_percent_of_the_mean_size": 7.4, "mean_absolute_difference_in_changes_between_members_as_percent_of_their_mean_size": 1.2}, "PBEsol against r²SCAN+rVV10": {"on_each_member's_sign": {"agree": 6, "disagree": 0}, "on_each_pair's_order": {"agree": 15, "disagree": 0}, "mean_difference": -37.8, "mean_absolute_difference_as_percent_of_the_mean_size": 5.2, "mean_absolute_difference_in_changes_between_members_as_percent_of_their_mean_size": 4.2}, "LDA against r²SCAN+rVV10": {"on_each_member's_sign": {"agree": 6, "disagree": 0}, "on_each_pair's_order": {"agree": 15, "disagree": 0}, "mean_difference": -26.6, "mean_absolute_difference_as_percent_of_the_mean_size": 3.6, "mean_absolute_difference_in_changes_between_members_as_percent_of_their_mean_size": 10.0}, "HSE06 against r²SCAN+rVV10": {"on_each_member's_sign": {"agree": 6, "disagree": 0}, "on_each_pair's_order": {"agree": 15, "disagree": 0}, "mean_difference": 63.0, "mean_absolute_difference_as_percent_of_the_mean_size": 8.6, "mean_absolute_difference_in_changes_between_members_as_percent_of_their_mean_size": 0.8}}}, {"quantity": "the wurtzite phase's gap, in eV", "methods_and_checks": ["DFT, from structures that the learned potential PET-MAD proposed. Each semilocal functional has its own relaxations, and any other method is a single point on those of r²SCAN+rVV10. The gap counts a defect's level. The nearest checks against measurements follow. The HSE06 gap, against AlScN, AlBN, AlYN and ZnMgO films: 12% off on 13 values (mark 10%); the changes are 39% off; 7 of 8 go the right way. This missed our marks."], "members": [{"member": "n = 0 (Ga48N48)", "r²SCAN+rVV10": 2.37, "r²SCAN": 2.36, "PBEsol": 1.89, "LDA": 2.13, "HSE06": 3.26, "G₀W₀@r²SCAN": 3.6}, {"member": "n = 2 (Ga44Mg2Ge2N48)", "r²SCAN+rVV10": 2.28, "r²SCAN": 2.28, "PBEsol": 1.8, "LDA": 2.03, "HSE06": 3.18}, {"member": "n = 4 (Ga40Mg4Ge4N48)", "r²SCAN+rVV10": 1.98, "r²SCAN": 1.98, "PBEsol": 1.51, "LDA": 1.71, "HSE06": 2.88}, {"member": "n = 6 (Ga36Mg6Ge6N48)", "r²SCAN+rVV10": 1.69, "r²SCAN": 1.69, "PBEsol": 1.22, "LDA": 1.42, "HSE06": 2.59}, {"member": "n = 8 (Ga32Mg8Ge8N48)", "r²SCAN+rVV10": 1.63, "r²SCAN": 1.62, "PBEsol": 1.15, "LDA": 1.35, "HSE06": 2.52}, {"member": "n = 12 (Ga24Mg12Ge12N48)", "r²SCAN+rVV10": 1.56, "r²SCAN": 1.55, "PBEsol": 1.09, "LDA": 1.28, "HSE06": 2.45}], "agreement": {"margin": 0.03, "all methods": {"on_each_member's_sign": {"agree": 6, "disagree": 0}, "on_each_pair's_order": {"agree": 15, "disagree": 0}}, "r²SCAN against r²SCAN+rVV10": {"on_each_member's_sign": {"agree": 6, "disagree": 0}, "on_each_pair's_order": {"agree": 15, "disagree": 0}, "mean_difference": -0.005, "mean_absolute_difference_as_percent_of_the_mean_size": 0.3, "mean_absolute_difference_in_changes_between_members_as_percent_of_their_mean_size": 1.4}, "PBEsol against r²SCAN+rVV10": {"on_each_member's_sign": {"agree": 6, "disagree": 0}, "on_each_pair's_order": {"agree": 15, "disagree": 0}, "mean_difference": -0.475, "mean_absolute_difference_as_percent_of_the_mean_size": 24.8, "mean_absolute_difference_in_changes_between_members_as_percent_of_their_mean_size": 1.4}, "LDA against r²SCAN+rVV10": {"on_each_member's_sign": {"agree": 6, "disagree": 0}, "on_each_pair's_order": {"agree": 15, "disagree": 0}, "mean_difference": -0.265, "mean_absolute_difference_as_percent_of_the_mean_size": 13.8, "mean_absolute_difference_in_changes_between_members_as_percent_of_their_mean_size": 4.6}, "HSE06 against r²SCAN+rVV10": {"on_each_member's_sign": {"agree": 6, "disagree": 0}, "on_each_pair's_order": {"agree": 15, "disagree": 0}, "mean_difference": 0.895, "mean_absolute_difference_as_percent_of_the_mean_size": 46.7, "mean_absolute_difference_in_changes_between_members_as_percent_of_their_mean_size": 1.4}}}, {"quantity": "the barrier to uniform reversal by the layered hexagonal structure, in meV per formula unit", "methods_and_checks": ["DFT, from structures that the learned potential PET-MAD proposed. Each semilocal functional has its own relaxations, and any other method is a single point on those of r²SCAN+rVV10. A barrier is its top over the starting state, so it leaves out the larger climb from any lower structure on the way. Barriers have no measured values. The nearest checks against measurements follow, for r²SCAN+rVV10. The steepest slope of a uniform reversal's energy against its polarisation, in stress-free cells, against alloy films' coercive fields: 4.0 times as large on 9 values (mark 50%). This missed our marks. In clamped AlScN it's 6 times. Films switch by nuclei and moving walls. That slope's relative changes, against those of coercive fields: the changes are 39% off; 12 of 14 go the right way. This met our marks."], "members": [{"member": "n = 0 (Ga48N48)", "r²SCAN+rVV10": 490.2, "r²SCAN": 495.4, "PBEsol": 468.1, "LDA": 487.0, "HSE06": 489.7, "RPA@r²SCAN": 488.3}, {"member": "n = 2 (Ga44Mg2Ge2N48)", "r²SCAN+rVV10": 469.0, "r²SCAN": 475.3, "PBEsol": 446.3, "LDA": 463.2, "HSE06": 470.7}, {"member": "n = 4 (Ga40Mg4Ge4N48)", "r²SCAN+rVV10": 434.2, "r²SCAN": 441.9, "PBEsol": 411.7, "LDA": 425.9, "HSE06": 437.8}, {"member": "n = 6 (Ga36Mg6Ge6N48)", "r²SCAN+rVV10": 414.3, "r²SCAN": 422.6, "PBEsol": 391.0, "LDA": 403.8, "HSE06": 419.5}, {"member": "n = 8 (Ga32Mg8Ge8N48)", "r²SCAN+rVV10": 407.6, "r²SCAN": 416.6, "PBEsol": 383.3, "LDA": 394.5, "HSE06": 414.5}, {"member": "n = 12 (Ga24Mg12Ge12N48)", "r²SCAN+rVV10": 376.8, "r²SCAN": 386.6, "PBEsol": 351.0, "LDA": 359.1, "HSE06": 385.9}], "agreement": {"margin": 2.0, "all methods": {"on_each_member's_sign": {"agree": 6, "disagree": 0}, "on_each_pair's_order": {"agree": 15, "disagree": 0}}, "r²SCAN against r²SCAN+rVV10": {"on_each_member's_sign": {"agree": 6, "disagree": 0}, "on_each_pair's_order": {"agree": 15, "disagree": 0}, "mean_difference": 7.72, "mean_absolute_difference_as_percent_of_the_mean_size": 1.8, "mean_absolute_difference_in_changes_between_members_as_percent_of_their_mean_size": 4.1}, "PBEsol against r²SCAN+rVV10": {"on_each_member's_sign": {"agree": 6, "disagree": 0}, "on_each_pair's_order": {"agree": 15, "disagree": 0}, "mean_difference": -23.4, "mean_absolute_difference_as_percent_of_the_mean_size": 5.4, "mean_absolute_difference_in_changes_between_members_as_percent_of_their_mean_size": 3.2}, "LDA against r²SCAN+rVV10": {"on_each_member's_sign": {"agree": 6, "disagree": 0}, "on_each_pair's_order": {"agree": 15, "disagree": 0}, "mean_difference": -9.77, "mean_absolute_difference_as_percent_of_the_mean_size": 2.3, "mean_absolute_difference_in_changes_between_members_as_percent_of_their_mean_size": 12.5}, "HSE06 against r²SCAN+rVV10": {"on_each_member's_sign": {"agree": 6, "disagree": 0}, "on_each_pair's_order": {"agree": 15, "disagree": 0}, "mean_difference": 4.33, "mean_absolute_difference_as_percent_of_the_mean_size": 1.0, "mean_absolute_difference_in_changes_between_members_as_percent_of_their_mean_size": 8.5}}}, {"quantity": "the barrier on the lowest free path found, in meV per formula unit", "methods_and_checks": ["DFT, from structures that the learned potential PET-MAD proposed. Each semilocal functional has its own relaxations, and any other method is a single point on those of r²SCAN+rVV10. A barrier is its top over the starting state, so it leaves out the larger climb from any lower structure on the way. On a free path the rows of atoms needn't reverse in step, so its barrier depends on the cell's size. The main method is r²SCAN+rVV10. The other methods have only the saddle that is highest in the main one. Barriers have no measured values. The nearest checks against measurements follow, for r²SCAN+rVV10. The steepest slope of a uniform reversal's energy against its polarisation, in stress-free cells, against alloy films' coercive fields: 4.0 times as large on 9 values (mark 50%). This missed our marks. In clamped AlScN it's 6 times. Films switch by nuclei and moving walls. That slope's relative changes, against those of coercive fields: the changes are 39% off; 12 of 14 go the right way. This met our marks."], "members": [{"member": "n = 0 (Ga48N48)", "r²SCAN+rVV10": 126.2, "r²SCAN": 120.0, "PBEsol": 118.5, "LDA": 126.6, "HSE06": 116.4}, {"member": "n = 2 (Ga44Mg2Ge2N48)", "r²SCAN+rVV10": 116.5, "r²SCAN": 110.3, "PBEsol": 108.2, "LDA": 115.8, "HSE06": 106.9}, {"member": "n = 4 (Ga40Mg4Ge4N48)", "r²SCAN+rVV10": 111.0, "r²SCAN": 105.3, "PBEsol": 104.0, "LDA": 110.9, "HSE06": 101.9}, {"member": "n = 6 (Ga36Mg6Ge6N48)", "r²SCAN+rVV10": 104.9, "r²SCAN": 99.5, "PBEsol": 98.0, "LDA": 104.6, "HSE06": 96.1}, {"member": "n = 8 (Ga32Mg8Ge8N48)", "r²SCAN+rVV10": 106.4, "r²SCAN": 101.3, "PBEsol": 98.7, "LDA": 104.8, "HSE06": 98.9}, {"member": "n = 12 (Ga24Mg12Ge12N48)", "r²SCAN+rVV10": 105.6, "r²SCAN": 101.1, "PBEsol": 99.6, "LDA": 105.0, "HSE06": 98.4}], "agreement": {"margin": 2.0, "all methods": {"on_each_member's_sign": {"agree": 6, "disagree": 0}, "on_each_pair's_order": {"agree": 12, "disagree": 0, "too_close_to_tell": 3}}, "r²SCAN against r²SCAN+rVV10": {"on_each_member's_sign": {"agree": 6, "disagree": 0}, "on_each_pair's_order": {"agree": 12, "disagree": 0, "too_close_to_tell": 3}, "mean_difference": -5.52, "mean_absolute_difference_as_percent_of_the_mean_size": 4.9, "mean_absolute_difference_in_changes_between_members_as_percent_of_their_mean_size": 8.4}, "PBEsol against r²SCAN+rVV10": {"on_each_member's_sign": {"agree": 6, "disagree": 0}, "on_each_pair's_order": {"agree": 12, "disagree": 0, "too_close_to_tell": 3}, "mean_difference": -7.27, "mean_absolute_difference_as_percent_of_the_mean_size": 6.5, "mean_absolute_difference_in_changes_between_members_as_percent_of_their_mean_size": 10.2}, "LDA against r²SCAN+rVV10": {"on_each_member's_sign": {"agree": 6, "disagree": 0}, "on_each_pair's_order": {"agree": 12, "disagree": 0, "too_close_to_tell": 3}, "mean_difference": -0.483, "mean_absolute_difference_as_percent_of_the_mean_size": 0.6, "mean_absolute_difference_in_changes_between_members_as_percent_of_their_mean_size": 8.4}, "HSE06 against r²SCAN+rVV10": {"on_each_member's_sign": {"agree": 6, "disagree": 0}, "on_each_pair's_order": {"agree": 12, "disagree": 0, "too_close_to_tell": 3}, "mean_difference": -8.67, "mean_absolute_difference_as_percent_of_the_mean_size": 7.8, "mean_absolute_difference_in_changes_between_members_as_percent_of_their_mean_size": 13.6}}}, {"quantity": "the polarisation that reverses by the layered hexagonal structure, in μC/cm²", "methods_and_checks": ["DFT, from structures that the learned potential PET-MAD proposed. Each semilocal functional has its own relaxations, and any other method is a single point on those of r²SCAN+rVV10. The nearest checks against measurements follow, for r²SCAN+rVV10. The polarisation, against the remanent one of AlScN, AlBN, AlYN, AlGdN, GaScN and ZnMgO films: 7% off on 15 values (mark 10%); the changes are 37% off; 6 of 6 go the right way. This met our marks."], "members": [{"member": "n = 0 (Ga48N48)", "r²SCAN+rVV10": 134.2, "r²SCAN": 133.5, "PBEsol": 133.7, "LDA": 136.6}, {"member": "n = 2 (Ga44Mg2Ge2N48)", "r²SCAN+rVV10": 133.7, "r²SCAN": 133.1, "PBEsol": 133.3, "LDA": 136.1}, {"member": "n = 4 (Ga40Mg4Ge4N48)", "r²SCAN+rVV10": 133.4, "r²SCAN": 132.7, "PBEsol": 132.9, "LDA": 135.7}, {"member": "n = 6 (Ga36Mg6Ge6N48)", "r²SCAN+rVV10": 132.6, "r²SCAN": 132.0, "PBEsol": 132.1, "LDA": 134.8}, {"member": "n = 8 (Ga32Mg8Ge8N48)", "r²SCAN+rVV10": 132.1, "r²SCAN": 131.5, "PBEsol": 131.5, "LDA": 134.2}, {"member": "n = 12 (Ga24Mg12Ge12N48)", "r²SCAN+rVV10": 130.1, "r²SCAN": 129.6, "PBEsol": 129.5, "LDA": 132.1}], "agreement": {"margin": 0.3, "all methods": {"on_each_member's_sign": {"agree": 6, "disagree": 0}, "on_each_pair's_order": {"agree": 14, "disagree": 0, "too_close_to_tell": 1}}, "r²SCAN against r²SCAN+rVV10": {"on_each_member's_sign": {"agree": 6, "disagree": 0}, "on_each_pair's_order": {"agree": 14, "disagree": 0, "too_close_to_tell": 1}, "mean_difference": -0.617, "mean_absolute_difference_as_percent_of_the_mean_size": 0.5, "mean_absolute_difference_in_changes_between_members_as_percent_of_their_mean_size": 5.0}, "PBEsol against r²SCAN+rVV10": {"on_each_member's_sign": {"agree": 6, "disagree": 0}, "on_each_pair's_order": {"agree": 14, "disagree": 0, "too_close_to_tell": 1}, "mean_difference": -0.517, "mean_absolute_difference_as_percent_of_the_mean_size": 0.4, "mean_absolute_difference_in_changes_between_members_as_percent_of_their_mean_size": 5.0}, "LDA against r²SCAN+rVV10": {"on_each_member's_sign": {"agree": 6, "disagree": 0}, "on_each_pair's_order": {"agree": 14, "disagree": 0, "too_close_to_tell": 1}, "mean_difference": 2.23, "mean_absolute_difference_as_percent_of_the_mean_size": 1.7, "mean_absolute_difference_in_changes_between_members_as_percent_of_their_mean_size": 11.5}}}]}